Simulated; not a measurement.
{"material": "LaIr2", "space_group": "Fd-3m (227)", "method": "Plane-wave PAW DFT in our DFT code, on a perfect, fully ordered crystal, which may really be disordered, or stable only at another pressure or temperature. The main method, r²SCAN, relaxed it at 0 K within its space group, and searched its primitive cell for a lower electronic or magnetic state. Its Fermi surface is in r²SCAN, PBEsol, LAK (the meta-GGA of Lebeda, Aschebrock and Kümmel), HSE06 and r²SCAN with spin–orbit coupling, all from that structure and any moments, with no further search. Spin–orbit coupling is left out unless it's named. The interpolated bands were cut into sheets at a row of energies, for a thermal mean at 295 K, and Chambers's formula was summed over the electrons' semiclassical orbits on them, without magnetic breakdown. Except in any section on phonons, the scattering isn't calculated. Every state is assumed to have either the same mean free path λ or the same relaxation time, whose size then cancels from the weak-field Hall coefficient. In PBEsol and LAK the sheets are the program's coarser ones, since the run with the usual ones failed. The Hall tensors for assumed scattering in PBEsol and LAK, at 295 K, and any bands' parts of them, come instead from further runs, in which our own code summed the weak-field limit of Chambers's formula over the sheets' triangles, with no orbits. Those sheets were cut at the usual accuracy, though in PBEsol and LAK without the program's optional refinement.", "definitions": "The Hall tensor R is that of E = (R B) × J, and is negative for electrons. Its mean is a third of its trace. The Hall density is 1/|eR|, from that mean, and counts the carriers only for a single round pocket. ρλ is the resistivity times an equal path, and its mean is that of the mean conductivity. The Hall mobility is the size of the mean R over the mean resistivity, so in an anisotropic metal it mixes directions. It's left out where the anisotropy is extreme, or puts it above the mobility for every choice of axes. The ballistic conductance is per area of the named plane. x lies along a, y in the plane of a and b, and z at right angles to both.", "tests": "Our tests, as shares of a Hall tensor's largest component (or of 0.5e-10 m³/C, if that is more), for assumed scattering: in the main method, finer meshes and sheets moved about 4,000 metals' tensors at 0 K by a median 0.3%, about one in 100 by over 10%, and the worst by 56%. Our own sum over the triangles stands in for the orbits where the usual sheets failed, where ρλ differs over tenfold between directions, or where the tensors at 0 and 295 K lie very far apart. In PBEsol, VASP with BoltzTraP2 repeated 131 cells of up to 8 atoms within a median 2.5% for equal paths and 5% for equal times, though a tenth were over about 20% off, and the worst 73%. The finer settings moved the mean transverse magnetoresistance at 100 T nm by a median 0.3% of itself and up to 20%, where it's over 0.001%. HSE06's k-mesh is twice as coarse as the others', and neither it nor the phonons' meshes were tested.", "lab_check": "Our Hall coefficients missed their lab check, which was fixed beforehand for equal paths. In 15 nonmagnetic compounds at room temperature, two of them silicides and none an aluminide, the main method's differed from the measured ones by a median 59%, with one sign wrong, and 5 of 14 elements' signs were wrong too. For equal times the compounds' differed by 57%, with no sign wrong. With the phonons' own scattering they differed by 39%, with no sign wrong, in the 14 that gave a value. Most of the measurements are of films or were read off figures, and three doubtful ones were left out. Other studies of three of our worst misses, which we looked for only afterwards, differ from those used by up to tenfold and lie nearer to ours, so these figures may overstate our errors up to twofold.", "series": ["The Ir–La system: Hall coefficients", "Crystals in Fd-3m with 4 Ir and 2 X in the primitive cell: Hall coefficients", "Crystals in Fd-3m with 2 La and 4 X in the primitive cell: Hall coefficients"], "doubts": ["Some of these results are doubtful; see the notes after them."], "with_the_phonons'_scattering": "Its phonons weren't calculated, so its stability is unchecked too.", "Hall_coefficient_at_295_K_for_assumed_scattering_1e-10_m3_C": {"r²SCAN": {"equal_mean_free_paths": -3.09, "equal_relaxation_times": -6.58}, "PBEsol": {"equal_mean_free_paths": -2.82, "equal_relaxation_times": -6.0}, "LAK": {"equal_mean_free_paths": -6.07, "equal_relaxation_times": -11.2}, "HSE06": {"equal_mean_free_paths": -3.79, "equal_relaxation_times": -8.64}, "r²SCAN with spin–orbit coupling": {"equal_mean_free_paths": -3.12, "equal_relaxation_times": -11.7}}, "its_mean_for_equal_paths": {"sign": "All 5 methods with a value have it negative, though they share that assumption.", "range_across_methods_1e-10_m3_C": 3.25, "as_percent_of_their_mean_size": 86.0}, "from_that_mean": {"r²SCAN": {"sign": "as of electrons", "Hall_density_1e22_per_cm3": 2.02, "Hall_density_per_atom": 0.385, "Hall_mobility_for_each_nm_of_path_cm2_V_s": 0.994}, "PBEsol": {"sign": "as of electrons", "Hall_density_1e22_per_cm3": 2.21, "Hall_density_per_atom": 0.422, "Hall_mobility_for_each_nm_of_path_cm2_V_s": 0.92}, "LAK": {"sign": "as of electrons", "Hall_density_1e22_per_cm3": 1.03, "Hall_density_per_atom": 0.196, "Hall_mobility_for_each_nm_of_path_cm2_V_s": 1.87}, "HSE06": {"sign": "as of electrons", "Hall_density_1e22_per_cm3": 1.65, "Hall_density_per_atom": 0.314, "Hall_mobility_for_each_nm_of_path_cm2_V_s": 1.23}, "r²SCAN with spin–orbit coupling": {"sign": "as of electrons", "Hall_density_1e22_per_cm3": 2.0, "Hall_density_per_atom": 0.381, "Hall_mobility_for_each_nm_of_path_cm2_V_s": 1.1}}, "by_band_in_r²SCAN_for_equal_paths": {"about": "The bands near the Fermi level, upwards in energy, but for those with next to no part. Two that a screw axis sticks together on a face of the zone count as one.", "bands": [{"percent_of_the_conductivity": 3.3, "part_of_the_mean_Hall_coefficient_1e-10_m3_C": 4.91}, {"percent_of_the_conductivity": 43.9, "part_of_the_mean_Hall_coefficient_1e-10_m3_C": 3.71}, {"percent_of_the_conductivity": 52.8, "part_of_the_mean_Hall_coefficient_1e-10_m3_C": -11.7}]}, "magnetoresistance": {"about": "The rise of the resistivity in a field, in % and to no finer than 0.001, for equal paths. It depends only on the field times the path. A mean is over fields and currents along x, y and z. These values have no lab check.", "transverse_mean": {"r²SCAN": {"100 T nm": 2.8, "1000 T nm": 59.0}, "PBEsol": {"100 T nm": 3.0, "1000 T nm": 60.0}, "LAK": {"100 T nm": 2.8, "1000 T nm": 62.0}, "HSE06": {"100 T nm": 2.7, "1000 T nm": 58.0}, "r²SCAN with spin–orbit coupling": {"100 T nm": 2.2, "1000 T nm": 63.0}}, "longitudinal_mean": {"r²SCAN": {"100 T nm": 0.78, "1000 T nm": 10.0}, "PBEsol": {"100 T nm": 0.82, "1000 T nm": 10.0}, "LAK": {"100 T nm": 0.79, "1000 T nm": 11.0}, "HSE06": {"100 T nm": 0.73, "1000 T nm": 10.0}, "r²SCAN with spin–orbit coupling": {"100 T nm": 0.67, "1000 T nm": 11.0}}}, "Fermi_surface": {"r²SCAN": {"rho_lambda_1e-16_ohm_m2": 31.0, "mean_speed_1e5_m_s": 4.08, "ballistic_conductance_1e15_S_m2": {"(001)": 0.255, "(110)": 0.234, "(111)": 0.234}}, "PBEsol": {"rho_lambda_1e-16_ohm_m2": 30.6, "mean_speed_1e5_m_s": 3.76, "ballistic_conductance_1e15_S_m2": {"(001)": 0.257, "(110)": 0.238, "(111)": 0.238}}, "LAK": {"rho_lambda_1e-16_ohm_m2": 32.5, "mean_speed_1e5_m_s": 3.97, "ballistic_conductance_1e15_S_m2": {"(001)": 0.243, "(110)": 0.224, "(111)": 0.224}}, "HSE06": {"rho_lambda_1e-16_ohm_m2": 30.7, "mean_speed_1e5_m_s": 5.21, "ballistic_conductance_1e15_S_m2": {"(001)": 0.258, "(110)": 0.237, "(111)": 0.236}}, "r²SCAN with spin–orbit coupling": {"rho_lambda_1e-16_ohm_m2": 28.4, "mean_speed_1e5_m_s": 2.8, "ballistic_conductance_1e15_S_m2": {"(001)": 0.274, "(110)": 0.259, "(111)": 0.259}}}, "at_0_K": {"Hall_coefficient_1e-10_m3_C": {"r²SCAN": {"equal_mean_free_paths": -4.58, "equal_relaxation_times": -7.57}}, "largest_change_of_a_component_with_finer_meshes_and_sheets_in_r²SCAN": {"equal_mean_free_paths": {"1e-10_m3_C": 0.016, "percent_of_the_largest_component": 0.3}, "equal_relaxation_times": {"1e-10_m3_C": 0.018, "percent_of_the_largest_component": 0.2}}}, "copper_calculated_likewise": {"Hall_coefficient_at_295_K_1e-10_m3_C": {"with_the_phonons'_scattering": {"r²SCAN": -0.399, "PBEsol": -0.389, "RPBE": -0.477}, "equal_mean_free_paths": {"r²SCAN": -0.357, "PBEsol": -0.358, "LAK": -0.35, "HSE06": -0.375}, "equal_relaxation_times": {"r²SCAN": -0.452, "PBEsol": -0.453, "LAK": -0.444, "HSE06": -0.472}}, "transverse_magnetoresistance_at_100_T_nm_percent": {"r²SCAN": 0.027, "PBEsol": 0.027, "LAK": 0.027, "HSE06": 0.028}}, "structure_in_r²SCAN": {"conventional_cell": {"lengths_A": [7.7028, 7.7028, 7.7028], "angles_deg": [90.0, 90.0, 90.0]}, "primitive_vectors_A": [[0.0, 3.8514, 3.8514], [3.8514, 0.0, 3.8514], [3.8514, 3.8514, 0.0]], "fractional_sites": [["La", 0.75, 0.75, 0.75], ["La", 0.5, 0.5, 0.5], ["Ir", 0.125, 0.125, 0.125], ["Ir", 0.125, 0.125, 0.625], ["Ir", 0.125, 0.625, 0.125], ["Ir", 0.625, 0.125, 0.125]]}, "notes_on_the_results": {"doubts": ["In HSE06 the program warned of a possible lower state, with a gap or unpaired spins, though true metals can get that warning too. None was searched for.", "In r²SCAN its bands' parts of the mean Hall coefficient for equal paths nearly cancel, so unequal scattering could change even its sign."]}, "run_times": ["r²SCAN relaxation of the crystal, with a search for lower electronic states, in our DFT code (6 atoms): 40 s on 32 vCPUs (AMD EPYC).", "r²SCAN Fermi sheets at 295 K, with their orbits in a magnetic field, in our DFT code (6 atoms): 1,081 s on 16 vCPUs (Intel Xeon).", "r²SCAN Fermi sheets at 0 K, with their orbits in a magnetic field, in our DFT code, 2 runs (6 atoms): 25 to 37 s each on 16 vCPUs (AMD EPYC, Intel Xeon).", "PBEsol Fermi sheets at 295 K, with their orbits in a magnetic field, in our DFT code, in which at least one calculation stopped for want of memory: 151 s on 16 vCPUs (Intel Xeon).", "PBEsol Fermi sheets at 295 K, with their orbits in a magnetic field, in our DFT code (6 atoms): 40 s on 16 vCPUs (Intel Xeon).", "LAK Fermi sheets at 295 K, with their orbits in a magnetic field, in our DFT code, in which at least one calculation stopped for want of memory: 130 s on 16 vCPUs (Intel Xeon).", "LAK Fermi sheets at 295 K, with their orbits in a magnetic field, in our DFT code (6 atoms): 50 s on 16 vCPUs (Intel Xeon).", "HSE06 Fermi sheets at 295 K, with their orbits in a magnetic field, in our DFT code (6 atoms): 365 s on 16 vCPUs (Intel Xeon).", "r²SCAN with spin–orbit coupling Fermi sheets at 295 K, with their orbits in a magnetic field, in our DFT code (6 atoms): 97 s on 16 vCPUs (Intel Xeon).", "PBEsol Fermi sheets at 295 K, for the sum over their triangles, in our DFT code (6 atoms): 23 s on 16 vCPUs (AMD EPYC).", "LAK Fermi sheets at 295 K, for the sum over their triangles, in our DFT code (6 atoms): 29 s on 16 vCPUs (AMD EPYC)."]}